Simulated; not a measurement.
{"formula": "RhZnGe", "space_group": "P4/nmm", "property": "relaxed structure and formation energy", "method": {"name": "r²SCAN", "program": "dft", "known_error": "On alloys and other crystals with few anions or none in our tests, it missed measured formation enthalpies by 0.05 eV per atom and volumes by 1.5% on average. Its competing phases and elements may have used any of our builds. Put on one zero, their energies agreed within 0.13 meV per atom in nine of ten, but about one magnetic run in fifty ended in another state."}, "notes": ["A learned potential took the relaxation's first steps, and DFT finished it. No distortion of lower symmetry was looked for, except any that an order of spins or orbitals brings, so the crystal may be unstable against one.", "The hull is built from a list of measured and predicted phases of these elements, in the same method. Most of those were relaxed by a learned potential and then loosely by DFT, which in a few left the potential's cell as it was.", "In our tests the cohesive energies of 22 transition metals missed by 0.4 eV per atom on average, and a compound carries its elements' errors in proportion.", "The states at the Fermi level are averaged over about 0.1 eV.", "The formation energy is relative to fcc Rh, hcp Zn and diamond Ge.", "Our list of phases has no other structure of this formula, so none was compared."], "values": {"formation_energy_eV_per_atom": -0.299, "energy_above_hull_meV_per_atom": 121, "cohesive_energy_eV_per_atom": 3.9, "band_gap_eV": 0.0, "states_at_fermi_level_per_eV_per_atom": 0.33, "unenhanced_sommerfeld_coefficient_mJ_per_K2_per_mol_of_atoms": 0.79, "density_g_per_cm3": 9.02, "volume_Å3_per_atom": 14.78, "magnetic_order": "none", "dimensions_of_bonding": 3, "is_polar": false, "nearest_neighbours_Å": {"Zn–Zn": 2.43, "Rh–Ge": 2.56}, "neighbours": {"Rh": "5 Ge at 2.56 Å and 4 Zn at 2.69 Å", "Zn": "4 Zn at 2.43 Å and 4 Rh at 2.69 Å", "Ge": "5 Rh at 2.56 Å and 4 Ge at 2.99 Å"}, "shortest_distances_of_other_pairs_Å": {"Zn–Ge": 3.36, "Rh–Rh": 3.43}, "lowest_mixture_of_other_formulas": [{"formula": "RhGe", "space_group": "Pnma", "share_of_atoms": 0.444, "formation_energy_eV_per_atom": -0.558, "structure_is_from": "the Materials Project"}, {"formula": "RhZn3", "space_group": "I4/mmm", "share_of_atoms": 0.444, "formation_energy_eV_per_atom": -0.386, "structure_is_from": "Alexandria"}, {"formula": "Ge", "share_of_atoms": 0.111}], "energy_above_that_mixture_meV_per_atom": 121}, "structure": {"origin_choice": 2, "cell": {"a": 3.435, "c": 7.519}, "sites": [["Rh", "2c", 0.25, 0.25, 0.2754], ["Zn", "2a", 0.75, 0.25, 0], ["Ge", "2c", 0.25, 0.25, 0.6157]], "relaxed_in": "r²SCAN", "before_relaxation": {"source": "a calculated one from the Alexandria database", "space_group": "P4/nmm", "origin_choice": 2, "cell": {"a": 3.454, "c": 7.666}, "sites": [["Rh", "2c", 0.25, 0.25, 0.2743], ["Zn", "2a", 0.75, 0.25, 0], ["Ge", "2c", 0.25, 0.25, 0.6136]]}}, "notes_on_the_results": {"notes": ["No lower state came from starting with parallel spins."]}, "run_times": {"relaxation_and_ground_state": ["The learned potential PET-MAD, first guess at the structure, which DFT may not use (6 atoms): 14 s on 4 vCPUs (AMD EPYC).", "r²SCAN single point, 5 runs (6 atoms): from 6 s (384 k-points, light settings) to 12 s (968 k-points) on 4 vCPUs (AMD EPYC), summing to 42 s.", "r²SCAN relaxation (6 atoms, 432 k-points, 6 steps): 12 s on 4 vCPUs (AMD EPYC).", "r²SCAN relaxation (6 atoms, 968 k-points, 6 steps): 11 s on 16 vCPUs (AMD EPYC).", "r²SCAN single point with band energies (6 atoms, 486 k-points, bands at 228 k-points): 15 s on 4 vCPUs (AMD EPYC).", "Together these used 8.5 vCPU-minutes."]}}